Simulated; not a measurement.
{"formula": "KPrGeS4", "space_group": "P2_1", "property": "refractive index and optical absorption", "method": {"name": "r²SCAN+rVV10 by independent particles, moved to HSE06's gap, without excitons, local fields, phonons or spin–orbit coupling", "program": "our DFT code", "known_error": "We have no test with 4f electrons held in the core, and in our tests on 54 other crystals with direct gaps over 1.2 eV, it missed the refractive index measured below the gap by 3% on average."}, "notes": ["The 4f electrons of Pr are held in the core, so every transition from or to them is missing, and the real crystal can absorb light below these onsets.", "The onsets share the error of HSE06's gap. In our tests on six semiconductors with 4f electrons in the core, HSE06's gap was narrower than the measured one, mostly an edge of absorption, by 0.35 eV on average and by up to 0.6.", "Coordinates of k are in the reciprocal axes of the conventional cell.", "The remaining notes are on the crystal's structure and ground state.", "Pr is calculated as trivalent, with its 4f electrons held in the core, so their moment and levels are left out. Its PAW file is pslibrary's, regenerated with an added f projector that was set by agreement with VASP.", "The gap in r²SCAN+rVV10 is usually too narrow, but the 4f levels that are left out, above all Pr's and Tb's, can really lie inside a wide gap, and make the real one narrower still."], "structure": {"cell": {"a": 6.621, "b": 6.707, "c": 8.585, "beta": 107.71}, "sites": [["K", "2a", 0.231, 0, 0.4346], ["Pr", "2a", 0.2703, 0.9874, 0.9466], ["Ge", "2a", 0.2817, 0.5156, 0.1864], ["S", "2a", 0.0861, 0.5624, 0.9284], ["S", "2a", 0.084, 0.5185, 0.3481], ["S", "2a", 0.4778, 0.2562, 0.7672], ["S", "2a", 0.4839, 0.2469, 0.2187]], "relaxed_in": "r²SCAN+rVV10", "starting_structure": "a calculated one from the Open Quantum Materials Database"}, "values": {"refractive_index_at_long_wavelengths": 2.21, "electronic_permittivity": 4.88, "refractive_index_at_589_nm": 2.3, "refractive_index_at_589_nm_by_polarisation": {"nearly perpendicular to the ab plane": 2.25, "along b": 2.3, "at 7° from a": 2.35}, "birefringence_at_long_wavelengths": 0.084, "birefringence_at_589_nm": 0.103, "abbe_number": 18, "onset_of_direct_absorption_at_1_per_μm_eV": 3.65, "onset_above_band_gap_eV": 0.35, "onset_of_direct_absorption_at_10_per_μm_eV": 4.16, "direct_absorption_at_589_nm_per_μm": 0, "efficiency_of_an_ideal_solar_cell_0.5_μm_thick_by_direct_absorption_percent": 0.9}, "ground_state": {"method": "r²SCAN+rVV10", "program": "our DFT code", "energy_above_hull_meV_per_atom": 0, "magnetic_order_without_4f_moments": "none"}, "notes_on_the_results": {"notes": ["Every transition is moved up by 0.65 eV, which makes the least direct gap 3.46 eV, as in HSE06. The band gap in HSE06 is 3.30 eV, and without phonons nothing is absorbed between the two.", "The transition across r²SCAN+rVV10's least direct gap, at a point near k = (0.09, 0, −0.13), is weak: its Kane energy 2|p|²/m is 0.07 eV, as a mean over polarisations. The first transition at that point whose mean Kane energy is 1 eV or more lies 0.53 eV higher.", "Some polarisation reaches 1 per μm at 3.63 eV, and at 3.71 eV all of them do, a spread of 0.08 eV. The first polarisation lies along b and the last at 47° from c, 90° apart.", "Up to 10 eV, the mean ε₂, smoothed by 0.1 eV, has a peak of 9.7 at 7.1 eV."]}, "run_times": {"this_property": ["Our DFT code, HSE06 single point with band energies (14 atoms, 24 k-points, bands at 9 k-points): 4.0 min on 16 vCPUs (Intel Xeon).", "Our DFT code, r²SCAN+rVV10 single point with independent-particle optics (14 atoms, 54 k-points, 134 bands, k·p interpolation between the k-points): 2.7 min on 4 vCPUs (Intel Xeon).", "Our DFT code, r²SCAN+rVV10 single point with independent-particle optics (14 atoms, 54 k-points, 1 k-point for the optics, 39 empty bands): 97 s on 4 vCPUs (Intel Xeon).", "Together these used 81 vCPU-minutes."]}}